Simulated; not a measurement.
{"formula": "KNaLaBiO5", "space_group": "P4/nmm", "property": "Bader charges", "method": {"name": "r²SCAN, with Bader's analysis of the density", "program": "our DFT code", "known_error": "In our tests on over 100 crystals, our DFT code's and VASP's mean charges of an element differed by 0.01 e in the median, and by about 0.3 e at most, in perchlorates, where our DFT code's match a calculation with all the electrons."}, "notes": ["A Bader charge is not an oxidation state: in a salt it's usually smaller, and in an alloy it also counts how the atoms share the space.", "Our own script averages the atoms' charges, and gives any maximum of the density on a bond between two like atoms of a non-metal or metalloid to those atoms.", "The values leave out spin–orbit coupling.", "The remaining notes are on the crystal's structure and ground state.", "The gap in r²SCAN is typically 20 to 30% too narrow, by our tests."], "structure": {"origin_choice": 2, "cell": {"a": 5.907, "c": 8.545}, "sites": [["K", "2a", 0.75, 0.25, 0], ["Na", "2c", 0.25, 0.25, 0.2364], ["La", "2b", 0.75, 0.25, 0.5], ["Bi", "2c", 0.25, 0.25, 0.7432], ["O", "2c", 0.25, 0.25, 0.9763], ["O", "8j", 0.0127, 0.0127, 0.6711]], "relaxed_in": "r²SCAN", "starting_structure": "a calculated one from the Open Quantum Materials Database"}, "values": {"mean_charges_e": {"K": 0.86, "Na": 0.88, "La": 2.19, "Bi": 2.42, "O": -1.27}, "mean_basin_volumes_Å3": {"K": 21.4, "Na": 8.4, "La": 18.3, "Bi": 15.2, "O": 17.1}}, "ground_state": {"method": "r²SCAN", "program": "our DFT code", "energy_above_hull_meV_per_atom": 22, "magnetic_order": "none"}, "run_times": {"this_property": ["Our DFT code, r²SCAN single point with Bader charges (18 atoms, 150 k-points): 26 s on 4 vCPUs (Intel Xeon)."]}}